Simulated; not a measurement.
{"formula": "Li2MoO3(TeO3)", "space_group": "P2_1/c", "property": "the gap and the moments in a hybrid functional", "method": {"name": "a hybrid functional, starting from the crystal as relaxed in r²SCAN", "program": "dft", "settings": {"hybrid": "B3LYP"}, "run_in": "B3LYP", "as_run": ["The DFT code calculated the crystal as relaxed in r²SCAN, with no atom moved, in B3LYP, which has 20% exact exchange at every range, with parameters fitted to molecules."], "in_general": "Bands and any moments are made self-consistent in the hybrid from the ground state's magnetic order, with atoms held and without spin–orbit coupling. The less a crystal screens, the more exact exchange it needs. In our tests against 125 nonmagnetic solids' measured gaps, HSE06 was mostly nearer where PBE0 gave under 5 eV, which averaged 0.5 too wide. PBE0 was nearer above. Beyond 6.5 eV both fell short. The DFT code gives the levels and the moments, and our own scripts find the band edges among them."}, "notes": ["The DFT code calculated the crystal as relaxed in r²SCAN, with no atom moved, in B3LYP, which has 20% exact exchange at every range, with parameters fitted to molecules."], "values": {"band_gap_by_B3LYP_in_eV": 4.63}, "structure": {"cell": {"a": 5.378, "b": 13.071, "c": 8.437, "beta": 124.49}, "sites": [["Li", "4e", 0.0335, 0.0685, 0.2348], ["Li", "4e", 0.2606, 0.1458, 0.0169], ["Mo", "4e", 0.4736, 0.0892, 0.7545], ["Te", "4e", 0.1845, 0.7081, 0.9351], ["O", "4e", 0.1661, 0.055, 0.7675], ["O", "4e", 0.1943, 0.691, 0.71], ["O", "4e", 0.2179, 0.2495, 0.6908], ["O", "4e", 0.3025, 0.0209, 0.1627], ["O", "4e", 0.3107, 0.091, 0.5078], ["O", "4e", 0.3329, 0.6553, 0.4652]], "relaxed_in": "r²SCAN", "starting_structure": "a measured one from the Crystallography Open Database"}, "notes_on_the_results": {"notes": ["Band gap (B3LYP): 4.63 eV, indirect, from Γ to a point near k = (0.07, 0.06, 0.43). The least direct gap is 4.73 eV, at Γ. r²SCAN's own gap is 3.36 eV, and its least direct gap is 3.46 eV. Here k is in the reciprocal axes of the conventional cell."]}, "run_times": {"this_calculation": ["B3LYP single point with band energies (40 atoms, 12 k-points, bands at 7 k-points): 1.7 min on 16 vCPUs (Intel Xeon)."]}}